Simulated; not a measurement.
{"what": "The least recoil energy that knocks F off a surface, as in sputtering and in the ion step of plasma atomic layer etching", "surface": "bare TiN(100), then modified (N replaced by 3 F: 2 in the cell, or 2.8 per nm²)", "kick": "It's given to the F atom, along the outward normal.", "series": "Other records change the material, its ending, the modifier, its coverage, the kicked atoms or the angle.", "method": "Born–Oppenheimer molecular dynamics in plane-wave PAW DFT, with r²SCAN in VASP, a cutoff of 400 eV and no dipole correction. It has a shifted 2×2 mesh, Gaussian smearing of 0.2 eV, whose free energy it follows, and the PAW files F, N and Ti_pv.", "search": "The kicked atoms are given one common velocity, and the rest start still, at 0 K. Velocity Verlet moves them on VASP's forces, with no thermostat and a time step that keeps each move under about 0.1 Å. As bonds stretch, the electrons are solved again from spin-polarised starts, and a lower state is taken. A trial near the threshold then goes back to about where that state became the lower. The energy that it still gains is added to the outward motion of the kicked atoms and their ligands. A trial ends once the leading atom has turned back, or has come clear, with whatever it carries, by 2.5 Å more than the covalent radii's sum and at least 4 Å, or by 0.8 Å less once it's over the whole slab and pulled by under 0.2 eV/Å. One that does neither in 1.6 ps or 700 steps, or that nears the slab's next image, counts as not leaving. One that is clear counts as leaving if it has energy to spare. That is its kinetic energy along the normal, less the binding that remains and the numerical drift of the total energy, of which a hot molecule, or one with atoms that weren't kicked, is charged only its rise's share. The binding comes from the slab and the fragment calculated apart, each neutral and as it stands. Kicks are tried until one that takes it off and one that doesn't lie within 6%. That assumes that a stronger kick never does less, which can fail where the atom runs into others or can take them with it. Where that seemed likely, a weaker kick was tried too.", "limits": "This is one site and one direction, and counts only the first flight. What leaves is taken to be neutral, and the electrons stay in their lowest state that was found. Their total spin is free to change, which a real flight may be too quick for, and would then cost more. There are no vibrations, which would spread the threshold, and no spin–orbit coupling, which would lower it for a heavy open-shell atom. It isn't the ion energy at which sputtering begins, since an ion passes on only part of its energy, and that has to be turned outwards.", "check_against_measurements": "Three thresholds in r²SCAN were checked against electron-beam damage. A threshold's largest part is the energy to free an atom, which was checked by 24 elements' cohesive energies, without zero-point or spin–orbit terms. In r²SCAN those are a mean of 0.36 eV (6%) off, and the differences between elements 0.51 eV (25%), of which 94% have the right sign. The three thresholds meet the marks that were set beforehand, and those differences miss theirs, of 20%. Neither check has a surface of this sort, so it's unchecked.", "slab": "Ti₃₂F₆N₃₀, over 71 Å². The slab was cut from the bulk crystal, with 4 atomic layers. The lowest 2 are held at the bulk's places. The modified layer is the lowest, in r²SCAN+rVV10 in our DFT code, of those that learned potentials proposed after 9,205 trial structures. A plasma leaves a layer that is less ordered, and often thicker. Its lattice is r²SCAN+rVV10's, from our DFT code. Its free atoms were relaxed in r²SCAN in VASP, to a largest force of 0.03 eV/Å.", "threshold_in_r²SCAN": {"eV": 7.58, "between_eV": [7.517, 7.93], "found": "where the spare energy vanishes, by interpolation", "the_F_leaves_just_above_it_as": "F", "ratio_to_the_frozen_removal_energy": 1.23, "note": "After a kick of 7.517 eV, F comes clear, but too slowly along the normal to get away. It then still has 0.5 eV of sideways motion, and wasn't followed further, so it might bounce off, and a kick under this threshold remove it in the end."}, "doubts": ["Some of these results are doubtful; see the notes after them."], "the_kicked_atoms": {"about": "In r²SCAN, before the kick. Bonds are judged by distance, up to 1.25 times the covalent radii's sum, but none is counted between a compound's cations, and only one for an H on a non-metal. Bader's charges scatter by about 0.1 e between like atoms.", "kicked_mass_Da": 19.0, "depth_of_the_F_under_the_highest_atom_Å": 2.13, "bonds_to_the_rest_Å": {"F–Ti": [2.18, 2.2, 2.27, 2.3]}, "Bader_charges_e": {"the_kicked_F": -0.82, "mean_of_the_atoms_that_hold_it": {"Ti": 1.78}}}, "frozen_removal_energy": {"about": "The energy to take the kicked atoms far away with every atom frozen, theirs and the slab's, as single points on the r²SCAN structure. The slab and the free atoms are each neutral, and each the lowest that a few starting spins led to. The other methods start from r²SCAN's electronic states, and only rVV10 has long-range dispersion. Nothing relaxes, so it's more than a desorption energy.", "eV": {"r²SCAN": 6.17, "r²SCAN+rVV10": 6.28, "PBEsol": 6.33, "RPBE": 5.57}, "the_methods": "agree that it costs energy", "spread_eV": 0.77, "spread_%_of_r²SCAN's": 12.4, "moments_in_r²SCAN_μB": {"free F": 1, "the slab that is left": 0.0}}, "trials_in_r²SCAN": [{"kick_eV": 7.517, "outcome": "F comes clear, but would fall back", "after_fs": 74, "steps_calculated": 49, "highest_rise_Å": 4.18, "kinetic_energy_along_the_normal_eV": 1.39, "binding_that_remains_eV": 1.35, "spare_eV": -0.08, "gained_by_changes_of_spin_state_eV": 0.04, "drift_of_the_total_energy_%_of_the_kick": 1.6}, {"kick_eV": 7.93, "outcome": "F leaves", "after_fs": 71, "steps_calculated": 52, "highest_rise_Å": 4.31, "kinetic_energy_along_the_normal_eV": 1.79, "binding_that_remains_eV": 1.33, "spare_eV": 0.4, "gained_by_changes_of_spin_state_eV": 0.02, "drift_of_the_total_energy_%_of_the_kick": 0.8}, {"kick_eV": 8.945, "outcome": "F leaves", "after_fs": 61, "steps_calculated": 49, "highest_rise_Å": 4.3, "kinetic_energy_along_the_normal_eV": 2.86, "binding_that_remains_eV": 1.33, "spare_eV": 1.55, "gained_by_changes_of_spin_state_eV": 0.03, "drift_of_the_total_energy_%_of_the_kick": -0.2}], "the_slowest_flight_that_left": {"about": "In r²SCAN, after the kick of 7.93 eV. The rise, the kinetic energy and the pull are along the normal, for the centre of mass of the kicked atoms with any ligands that hung on them, less any that have broken away. Their moment is that within the PAW spheres, which hold only part of it.", "columns": ["fs", "rise_Å", "kinetic_energy_eV", "the_cell's_potential_energy_eV", "pull_back_eV_per_Å", "moment_μB"], "rows": [[6.05, 0.54, 7.6, 0.33, 1.11, 0.0], [12.34, 1.08, 6.69, 1.18, 2.27, 0.0], [17.98, 1.52, 5.55, 2.11, 2.71, 0.0], [25.53, 2.05, 4.18, 3.15, 2.3, 0.0], [34.14, 2.57, 3.15, 4.08, 1.67, 0.0], [43.79, 3.08, 2.44, 4.8, 1.18, 0.0], [54.36, 3.58, 1.99, 5.09, 0.73, 0.0], [65.52, 4.07, 1.83, 5.34, 0.09, 0.34]], "hardest_pull_eV_per_Å": 2.72, "at_a_rise_of_Å": 1.43, "as_F_comes_clear": {"angle_from_the_normal_deg": 26, "kinetic_energy_of_its_sideways_motion_eV": 0.43, "kinetic_energy_of_the_slab_eV": 0.32, "largest_move_of_an_atom_of_the_slab_Å": 0.27}}, "least_energy_of_a_particle_that_could_give_the_kick": {"about": "By the kinematics of one elastic head-on collision, from the r²SCAN threshold. They hold only for one direct hit from behind the atom, as by an electron that has crossed a thin foil, and aren't thresholds for a plasma's ions.", "an_ion_eV": {"He": 13.2, "Ne": 7.59, "Ar": 8.68, "Kr": 12.6, "Xe": 17.2}, "an_electron_keV": 61.9}, "tests_of_the_method": {"The frozen removal energy in r²SCAN on a shifted 4×4 mesh": {"eV": 6.24, "difference_eV": 0.06, "difference_%": 1.0}}, "structure": {"about": "In Å, with atoms counted from 0.", "cell": [[8.449, 0.0, 0.0], [0.0, 8.449, 0.0], [0.0, 0.0, 22.5]], "symbols": ["Ti", "Ti", "Ti", "Ti", "Ti", "Ti", "Ti", "Ti", "N", "N", "N", "N", "N", "N", "N", "N", "Ti", "Ti", "Ti", "Ti", "Ti", "Ti", "Ti", "Ti", "N", "N", "N", "N", "N", "N", "N", "N", "Ti", "Ti", "Ti", "Ti", "Ti", "Ti", "Ti", "Ti", "N", "N", "N", "N", "N", "N", "N", "N", "Ti", "Ti", "Ti", "Ti", "Ti", "Ti", "Ti", "Ti", "N", "N", "N", "N", "N", "N", "F", "F", "F", "F", "F", "F"], "positions": [[2.112, 4.224, 2.0], [4.224, 6.336, 2.0], [2.112, 0.0, 2.0], [4.224, 2.112, 2.0], [6.336, 4.224, 2.0], [0.0, 6.336, 2.0], [6.336, 0.0, 2.0], [0.0, 2.112, 2.0], [4.224, 4.224, 2.0], [6.336, 6.336, 2.0], [4.224, 0.0, 2.0], [6.336, 2.112, 2.0], [0.0, 4.224, 2.0], [2.112, 6.336, 2.0], [0.0, 0.0, 2.0], [2.112, 2.112, 2.0], [4.224, 4.224, 4.112], [6.336, 6.336, 4.112], [4.224, 0.0, 4.112], [6.336, 2.112, 4.112], [0.0, 4.224, 4.112], [2.112, 6.336, 4.112], [0.0, 0.0, 4.112], [2.112, 2.112, 4.112], [6.336, 4.224, 4.112], [0.0, 6.336, 4.112], [6.336, 0.0, 4.112], [0.0, 2.112, 4.112], [2.112, 4.224, 4.112], [4.224, 6.336, 4.112], [2.112, 0.0, 4.112], [4.224, 2.112, 4.112], [6.263, 4.216, 6.108], [-0.026, 6.338, 6.265], [6.311, 0.009, 6.363], [-0.016, 2.113, 6.303], [2.208, 4.218, 6.287], [4.242, 6.262, 6.299], [2.134, 0.006, 6.281], [4.238, 2.17, 6.115], [-0.009, 4.228, 6.274], [2.114, 6.332, 6.258], [0.005, -0.002, 6.274], [2.136, 2.111, 6.272], [4.241, 4.211, 6.211], [6.337, 6.312, 6.301], [4.208, 0.014, 6.305], [6.314, 2.133, 6.317], [0.105, 4.274, 8.265], [2.122, 6.298, 8.266], [0.038, -0.035, 8.406], [1.955, 2.143, 8.289], [6.34, -0.003, 10.335], [6.3, 6.464, 8.429], [4.126, -0.13, 8.428], [6.504, 2.021, 8.423], [2.129, 0.007, 8.423], [0.005, 6.284, 8.411], [6.304, 0.03, 8.384], [0.007, 2.145, 8.466], [2.007, 4.199, 8.367], [4.208, 6.428, 8.342], [4.222, 2.087, 8.365], [6.295, -1.964, 10.505], [4.374, 0.095, 10.468], [6.29, 1.988, 10.455], [-2.091, 4.196, 8.404], [8.268, -0.004, 10.536]], "held_atoms": [0, 1, 2, 3, 4, 5, 6, 7, 8, 9, 10, 11, 12, 13, 14, 15, 16, 17, 18, 19, 20, 21, 22, 23, 24, 25, 26, 27, 28, 29, 30, 31], "kicked_atoms": [66], "direction_of_the_kick": [0, 0, 1], "moves_of_over_0.2_Å_by_the_end_of_the_trial_at_7.93_eV": {"Ti 48": [-0.16, 0.0, 0.16], "Ti 53": [-0.02, -0.22, 0.06], "Ti 55": [-0.03, 0.26, 0.09], "F 66": [0.93, 0.04, 4.31]}}, "notes_on_the_results": {"doubts": ["At 7.517 eV much binding remained where the trajectory stopped, 1.35 eV (18% of the kick). That usually means that the fragment still shares charge with the slab, which r²SCAN exaggerates. Any further loss to the slab is neglected.", "At 7.93 eV much binding remained where the trajectory stopped, 1.33 eV (17% of the kick). That usually means that the fragment still shares charge with the slab, which r²SCAN exaggerates. Any further loss to the slab is neglected."]}, "run_times": ["r²SCAN relaxation in VASP (68 atoms): 1,136 s on 32 vCPUs (Intel Xeon).", "single point in VASP (r²SCAN), 7 runs (67 to 68 atoms): 193 to 2,218 s each on 32 vCPUs (AMD EPYC, Intel Xeon).", "single points of a free atom or molecule in VASP, in several spin states (r²SCAN) (1 atoms): 45 s on 16 vCPUs (AMD EPYC).", "a leg of a r²SCAN trajectory in VASP, 6 runs (68 atoms): 2,155 to 4,743 s each on 32 vCPUs (AMD EPYC, Intel Xeon).", "single points in VASP (r²SCAN, r²SCAN+rVV10, PBEsol, RPBE), 2 runs (67 to 68 atoms): 248 to 374 s each on 32 vCPUs (AMD EPYC).", "single points of a free atom or molecule in VASP, in several spin states (r²SCAN, r²SCAN+rVV10, PBEsol, RPBE) (1 atoms): 59 s on 16 vCPUs (AMD EPYC).", "r²SCAN single point in VASP, with Bader's charges by critic2 (68 atoms): 226 s on 32 vCPUs (AMD EPYC)."]}